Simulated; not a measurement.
{"formula": "Li3UO4", "space_group": "I4/mmm", "property": "refractive index and optical absorption", "method": {"name": "r²SCAN+U by independent particles, moved to HSE06's gap, without excitons, local fields, phonons or spin–orbit coupling", "program": "dft", "known_error": "We have no test on magnets, and in our tests on 54 other crystals with direct gaps over 1.2 eV, it missed the refractive index measured below the gap by 3% on average."}, "notes": ["Spin–orbit coupling, which is left out, splits a partly filled f shell, and may change the gap and this spectrum markedly.", "The onsets share the error of HSE06's gap. We have no test on such magnets, and in our tests on four magnetic dioxides of actinides HSE06 missed the measured gap by 0.3 eV on average.", "The remaining notes are on the crystal's structure and ground state.", "The ground state's moments on uranium are the spins alone, without the orbital moments that spin–orbit coupling brings. The real moments on uranium, and their order, may be quite different, or they may vanish.", "In our tests on UO₂, CeO₂ and CeF₃, the gap in r²SCAN+U was about 1 to 3 eV too narrow (against the measured gaps in Chen and Kaltsoyannis, J. Phys. Chem. C 126, 11426, 2022; Lukens et al., Chemical Science, 2023; and Itoh et al., Journal of Luminescence, 2009).", "With spin–orbit coupling a gap in r²SCAN+U is usually too narrow, so it needn't be nearer the real one than the gap without.", "r²SCAN+U can choose the wrong magnetic order, or give one to a crystal that really has none."], "caution": "Some of these results are doubtful; see the notes after them.", "structure": {"cell": {"a": 4.473, "c": 8.368}, "sites": [["Li", "2a", 0, 0, 0], ["Li", "4d", 0, 0.5, 0.25], ["U", "2b", 0, 0, 0.5], ["O", "4c", 0, 0.5, 0], ["O", "4e", 0, 0, 0.2601]], "relaxed_in": "r²SCAN+U (U = 1 eV on uranium)", "starting_structure": "a calculated one from the Materials Project"}, "values": {"refractive_index_at_long_wavelengths": 1.95, "electronic_permittivity": 3.79, "refractive_index_at_589_nm": 1.98, "refractive_index_at_589_nm_by_polarisation": {"across c": 1.94, "along c": 2.06}, "birefringence_at_long_wavelengths": 0.111, "birefringence_at_589_nm": 0.114, "abbe_number": 38, "onset_of_direct_absorption_at_1_per_μm_eV": 4.66, "onset_above_band_gap_eV": 0.99, "onset_of_direct_absorption_at_10_per_μm_eV": 5.78, "direct_absorption_at_589_nm_per_μm": 0, "efficiency_of_an_ideal_solar_cell_0.5_μm_thick_by_direct_absorption_percent": 0.0}, "ground_state": {"method": "r²SCAN+U", "program": "dft", "energy_above_hull_meV_per_atom": 0, "magnetic_order": "antiferromagnetic"}, "notes_on_the_results": {"notes": ["Every transition is moved up by 1.34 eV, which makes the least direct gap 3.67 eV, as in HSE06. That is also its band gap.", "The transition across r²SCAN+U's least direct gap is forbidden or nearly so: its Kane energy 2|p|²/m is under 0.01 eV. The first transition at that point whose mean Kane energy is 1 eV or more lies 2.22 eV higher.", "Direct absorption that is under 1 per μm, but can still matter in a thick piece, begins at the least direct gap of 3.67 eV.", "Some polarisation reaches 1 per μm at 4.23 eV, but from 4.87 to 5.24 eV none does, and only at 5.34 eV do they all. By axis, it is first reached at 5.27 eV across c and 4.23 eV along c. In between, the strongest absorption falls back to 0.04 per μm, at 4.96 eV.", "Up to 11 eV, the mean ε₂, smoothed, has peaks of 3.8 at 6.9 eV, 4.1 at 7.5 eV and 4.9 at 9.0 eV.", "In a magnet one shift for all transitions is crude, and those within an ion's own shell, which colour many such crystals, are missing. With uranium, spin–orbit coupling could lower the edge by as much as 1.2 eV. If p, d or f levels of uranium form a band edge, spin–orbit coupling mixes them, which can brighten a weak or forbidden transition, though not one that parity forbids, and can shrink the spread between polarisations. r²SCAN+U misplaces the f levels of uranium, so the transitions from or to them are unreliable.", "The order of its spins splits polarisations that the given structure makes alike, so the spread of the onsets is unsure, and the birefringence may owe something to that order.", "A weaker band lies below the main absorption, and the onset at 1 per μm may be either's."]}, "run_times": {"this_property": ["HSE06 single point with band energies, 2 runs (16 atoms, 48 k-points, bands at 3 k-points, spin-polarised): 87 to 89 s each on 16 vCPUs (AMD EPYC).", "PBEsol+U single point, 2 runs (16 atoms, 3×3×3 k-mesh, spin-polarised): 3 to 4 s each on 4 vCPUs (AMD EPYC).", "PBEsol+U search for the lowest filling of the orbitals (16 atoms, 3×3×3 k-mesh, spin-polarised, light settings): 5 s on 4 vCPUs (AMD EPYC).", "r²SCAN+U single point with independent-particle optics, 2 runs (16 atoms, 216 k-points, spin-polarised): 12 s (1 k-point for the optics, 46 empty bands) and 3.1 min (65 empty bands) on 16 vCPUs (AMD EPYC).", "Together these used 1.7 vCPU-hours."]}}